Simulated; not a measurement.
{"formula": "PtCu3", "space_group": "Pm-3m", "property": "electron–phonon coupling and superconductivity", "method": {"name": "Harmonic phonons and their coupling to the electrons by linear response in r²SCAN, without spin–orbit coupling, and then the isotropic Eliashberg equations, with an assumed μ* of 0.13, the conventional value (arXiv:cond-mat/9604124), which we take at the phonons' root mean square energy", "program": "dft", "known_error": "In our tests on 39 superconductors it gave 0.3 to 5.5 times the measured transition temperature, and typically 1.3 times, on 20 its λ was typically 1.5 times the value inferred from experiment, and a few metals that hardly superconduct, or don't, got transitions of up to 12 K."}, "notes": ["The mesh of phonons stands for a supercell 13 Å wide. The electrons' smearing of 0.4 eV, with which the phonons were calculated, can hide a weak charge-density wave. For the sums over the Fermi surface, the phonons and their coupling were interpolated onto a much denser mesh.", "Spin–orbit coupling is left out, which may matter with Pt.", "A transition temperature of zero means that none was found down to 0.1 K."], "values": {"electron_phonon_coupling_lambda": 0.13, "lambda_by_the_element_that_moves": {"Pt": 0.04, "Cu": 0.09}, "three_lowest_branches_share_of_lambda_percent": 37, "most_strongly_coupled_share_of_the_zone_that_gives_half_of_lambda_percent": 42, "superconducting_temperature_K": 0.0, "superconducting_temperature_at_other_mu_star_K": {"0.10": 0, "0.16": 0}, "superconducting_temperature_anisotropic_K": 0.0, "sommerfeld_coefficient_with_phonon_enhancement_mJ_per_K2_per_mol_of_formula_units": 4.4, "states_of_both_spins_at_fermi_level_per_eV_per_atom": 0.41, "plasma_energy_eV": 6.8, "root_mean_square_fermi_speed_1e6_m_per_s": 0.74, "coupling_weighted_logarithmic_mean_phonon_energy_meV": 15, "coupling_weighted_root_mean_square_phonon_energy_meV": 19, "lambda_times_mean_square_phonon_energy_meV2": 47, "phonon_energy_below_which_half_of_lambda_lies_meV": 17, "highest_phonon_energy_meV": 31}, "structure": {"cell": {"a": 3.684}, "sites": [["Pt", "1a", 0, 0, 0], ["Cu", "3c", 0, 0.5, 0.5]], "relaxed_in": "r²SCAN", "starting_structure": "a calculated one from the Materials Project"}, "ground_state": {"method": "r²SCAN", "program": "dft", "energy_above_hull_meV_per_atom": 0, "magnetic_order": "none"}, "notes_on_the_results": {"notes": ["With an eighth of the points on the mesh for the Fermi surface, λ comes out 17% lower. That is usually mostly the coarser mesh's own error, and no error bar. The full mesh's density of states is within 3% of the converged one. The phonons' own mesh wasn't refined."]}, "run_times": {"this_property": ["r²SCAN single point (4 atoms, 256 k-points): 3 s on 4 vCPUs (Intel Xeon 6975P-C).", "r²SCAN relaxation, 2 runs (4 atoms): 8 s (4,394 k-points, 2 steps) and 9 s (686 k-points, 4 steps) on 4 vCPUs.", "r²SCAN DFPT electron–phonon coupling with its ground state, Boltzmann resistivity and Eliashberg equations (4 atoms, 864 k-points, 32-point q-mesh, 16,384-point fine k- and q-mesh): 22 min on 16 vCPUs (AMD EPYC).", "Together these used 6.0 vCPU-hours."]}}